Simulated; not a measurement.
{"formula": "Mn2NbV3(PO4)6", "space_group": "P1", "property": "orbital make-up of the electronic states", "method": {"name": "r²SCAN+U (U = 1.7 eV on Mn and 1 eV on V), with Löwdin's projections of the states", "program": "our DFT code", "known_error": "In our tests on eleven compounds of Cr to Ni, VASP's U, which acts on other orbitals than our DFT code's, gave the d states 1 to 9 points more of the valence edge, in one made the lowest empty state another band's, and moved the d states' centre up by up to 0.4 eV and the anion's p down by up to 0.6 in the five where those were compared, while another choice of orbitals often changes a share by 10 to 60% of itself."}, "notes": ["Our DFT code projects the states on free atoms' orbitals, made orthogonal by Löwdin's method, and our own script averages over energy, so counts and shares are approximate.", "A shell's centre is the mean energy of the middle 80% of its filled states, over all its element's atoms, and its marks are the means around their 10% and 90% points. Its count includes its share of the bonds, so a formally empty shell has one too.", "What a shell has below the lowest energy that is counted, as in the 2s bands of N, O and F, is left out, so its count can be short.", "Energies are from the valence-band top, and states are counted down to −12 eV. A shell may have gaps between its marks, so its centre is a mean and needn't be a level. Weight in a distant band can pull a mark far out, and the centre too.", "The U lowers the filled states of the shell that it acts on and raises the empty ones, so these figures depend on its size.", "The shares of the highest filled and the lowest empty state are means over any states that are degenerate with them. Those within 0.3 eV can differ, since a flatter band nearby can outweigh that state.", "The rest of the states lies in shells that aren't named, such as most elements' outer s, or in no orbital, as between the atoms. Most metals' empty p shells aren't projected on, so their neighbours' counts and shares take in part of that weight.", "The remaining notes are on the crystal's structure and ground state.", "In our tests on oxides, the gap in r²SCAN with a U missed measured ones by 0.5 eV on average, and was about as often too wide as too narrow.", "r²SCAN+U can choose the wrong magnetic order, or give one to a crystal that really has none.", "With a U, an order of the d orbitals can distort a crystal far more than it really does."], "caution": "The crystal's structure or ground state is in some doubt; see the notes after the results.", "structure": {"cell": {"a": 8.579, "b": 8.595, "c": 8.612, "alpha": 119.6, "beta": 90.27, "gamma": 119.86}, "sites": [["Mn", "1a", 0, 0, 0], ["Mn", "1a", 0.4971, 0.0063, 0.5045], ["Nb", "1a", 0.8531, 0.2975, 0.1502], ["V", "1a", 0.1392, 0.7205, 0.8632], ["V", "1a", 0.3531, 0.2908, 0.6462], ["V", "1a", 0.6396, 0.7273, 0.3638], ["P", "1a", 0.0398, 0.8099, 0.2591], ["P", "1a", 0.2512, 0.5102, 0.4677], ["P", "1a", 0.448, 0.2189, 0.9624], ["P", "1a", 0.5347, 0.7955, 0.0449], ["P", "1a", 0.7434, 0.513, 0.5526], ["P", "1a", 0.9562, 0.2188, 0.7533], ["O", "1a", 0.0552, 0.8374, 0.0962], ["O", "1a", 0.0863, 0.3383, 0.2684], ["O", "1a", 0.1139, 0.1947, 0.699], ["O", "1a", 0.1823, 0.6181, 0.6181], ["O", "1a", 0.2321, 0.97, 0.4172], ["O", "1a", 0.2573, 0.0341, 0.9413], ["O", "1a", 0.303, 0.3771, 0.4921], ["O", "1a", 0.3833, 0.8275, 0.0098], ["O", "1a", 0.4113, 0.6869, 0.4491], ["O", "1a", 0.4437, 0.1877, 0.7703], ["O", "1a", 0.4909, 0.4339, 0.1202], ["O", "1a", 0.5069, 0.5888, 0.8864], ["O", "1a", 0.554, 0.8297, 0.2398], ["O", "1a", 0.5835, 0.3247, 0.5565], ["O", "1a", 0.6122, 0.2002, 0.0111], ["O", "1a", 0.6859, 0.6316, 0.5122], ["O", "1a", 0.7352, 0.9882, 0.0734], ["O", "1a", 0.7618, 0.0444, 0.5948], ["O", "1a", 0.8109, 0.401, 0.3889], ["O", "1a", 0.883, 0.8283, 0.3225], ["O", "1a", 0.9078, 0.6823, 0.742], ["O", "1a", 0.9327, 0.1831, 0.9178], ["O", "1a", 0.9876, 0.5778, 0.19], ["O", "1a", 0.9973, 0.4402, 0.826]], "relaxed_in": "r²SCAN+U (U = 1.7 eV on Mn and 1 eV on V)", "starting_structure": "a calculated one from the Materials Project"}, "values": {"filled_shells": {"Mn 3d": {"electrons_per_atom": 5.1, "centre_eV": -3.38, "lower_mark_eV": -5.7, "upper_mark_eV": -1.7}, "Nb 4d": {"electrons_per_atom": 2.5, "centre_eV": -6.68, "lower_mark_eV": -10.3, "upper_mark_eV": -3.4}, "V 3d": {"electrons_per_atom": 3.0, "centre_eV": -2.38, "lower_mark_eV": -7.3, "upper_mark_eV": -0.1}, "P 3p": {"electrons_per_atom": 1.0, "centre_eV": -6.89, "lower_mark_eV": -8.4, "upper_mark_eV": -3.9}, "O 2p": {"electrons_per_atom": 5.0, "centre_eV": -4.72, "lower_mark_eV": -8.3, "upper_mark_eV": -2.3}}, "shares_within_0.3_eV_of_the_valence_band_top_percent": {"V 3d": 74, "O 2p": 21, "P 3p": 1, "the rest": 3}, "shares_within_0.3_eV_of_the_conduction_band_bottom_percent": {"V 3d": 42, "Nb 4d": 36, "O 2p": 15, "P 3p": 2, "Mn 3d": 1, "the rest": 5}, "shares_of_the_highest_filled_state_percent": {"V 3d": 71, "O 2p": 25, "P 3p": 1, "the rest": 2}, "shares_of_the_lowest_empty_state_percent": {"Nb 4d": 65, "O 2p": 19, "V 3d": 6, "P 3p": 2, "Mn 3d": 1, "the rest": 7}}, "ground_state": {"method": "r²SCAN+U", "program": "our DFT code", "energy_above_hull_meV_per_atom": 15, "magnetic_order": "antiferromagnetic"}, "notes_on_the_results": {"notes": ["The remaining notes are on the crystal's structure and ground state.", "The crystal's relaxation began in space group R3 with 36 atoms in the primitive cell, and didn't keep that symmetry.", "The electrons with a U may settle in several states, and this is the lowest that a search found in this cell."]}, "run_times": {"this_property": ["Our DFT code, r²SCAN+U single point with density of states (72 atoms, 48 k-points, 256-point k-mesh for the density of states, spin-polarised): 48 min on 16 vCPUs (AMD EPYC)."]}}